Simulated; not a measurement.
{"formula": "BaAgTaSe4", "space_group": "P2_1/m", "property": "Bader charges", "method": {"name": "r²SCAN+rVV10, with Bader's analysis of the density", "program": "our DFT code", "known_error": "In our tests on over 100 crystals, our DFT code's and VASP's mean charges of an element differed by 0.01 e in the median, and by about 0.3 e at most, in perchlorates, where our DFT code's match a calculation with all the electrons."}, "notes": ["Sites are numbered by element in the order of the structure's list, and are given only where an element's atoms differ by 0.05 e or more.", "A Bader charge is not an oxidation state: in a salt it's usually smaller, and in an alloy it also counts how the atoms share the space.", "Our own script averages the atoms' charges, and gives any maximum of the density on a bond between two like atoms of a non-metal or metalloid to those atoms.", "The values leave out spin–orbit coupling.", "The remaining notes are on the crystal's structure and ground state.", "r²SCAN+rVV10 puts Cu's and Ag's filled d levels too high, so such a compound's gap is typically 0.6 to 1.1 eV too narrow, and can close."], "structure": {"cell": {"a": 6.285, "b": 7.486, "c": 8.833, "beta": 104.79}, "sites": [["Ag", "2e", 0.2003, 0.25, 0.3588], ["Ba", "2e", 0.2637, 0.25, 0.921], ["Ta", "2e", 0.6982, 0.25, 0.3106], ["Se", "2e", 0.8561, 0.25, 0.087], ["Se", "2e", 0.9583, 0.25, 0.5595], ["Se", "4f", 0.4589, -0.0043, 0.2731]], "relaxed_in": "r²SCAN+rVV10", "starting_structure": "a calculated one from the Alexandria database"}, "values": {"mean_charges_e": {"Ag": 0.33, "Ba": 1.5, "Ta": 1.8, "Se": -0.91}, "charges_of_unlike_sites_e": {"Se1": -1.02, "Se2": -0.82, "Se3": -0.89}, "mean_basin_volumes_Å3": {"Ag": 21.8, "Ba": 28.2, "Ta": 15.2, "Se": 33.9}}, "ground_state": {"method": "r²SCAN+rVV10", "program": "our DFT code", "energy_above_hull_meV_per_atom": 59, "magnetic_order": "none"}, "run_times": {"this_property": ["Our DFT code, r²SCAN+rVV10 single point with Bader charges (14 atoms, 90 k-points): 20 s on 16 vCPUs (AMD EPYC)."]}}